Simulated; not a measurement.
{"title": "Later ligand exchange, on amorphous SiO₂ with 4.1 OH per nm²: first AlMe₂Cl monomer binds at O–H and loses Me as CH₄; and in this step the grafted group loses Me as CH₄ to another O–H", "sort": "later ligand exchange", "process": "Steps of this sort occur in a precursor's half-cycle of atomic layer deposition. These molecules and this surface are one of many combinations that were calculated for comparison, and need not be a working process.", "equation": "O–H* + O–AlMeCl* → (O)₂AlCl* + CH₄", "notation": "A star marks what is bound to the surface. The atoms before a grafted atom count the surface's hydrogens that its ligands have taken, and it may be bonded to more. Me is methyl.", "surface": "amorphous SiO₂ with 4.1 OH per nm², carrying the product of O–H* + AlMe₂Cl → O–AlMeCl* + CH₄. Its Al atom is bonded to one O and one OH of the face's own", "molecules": ["AlMe₂Cl, chlorodimethylaluminium (DMAC)", "CH₄, methane"], "series": [{"series": "on several surfaces: first AlMe₂Cl monomer binds at X–H and loses Me as CH₄; and in this step the grafted group loses Me as CH₄ to another X–H", "what_changes": "the surface", "here": "amorphous SiO₂ with 4.1 OH per nm²"}, {"series": "on amorphous SiO₂ with 4.1 OH per nm²: first a precursor of Al binds at O–H and loses Me as CH₄; and in this step the grafted group loses Me as CH₄ to another O–H", "what_changes": "the rest of the precursor", "here": "AlMe₂Cl monomer"}], "method": {"slab": "The slab was cut from a glass that the learned potential PET-MAD-S 1.6 quenched from the melt, and that r²SCAN+rVV10 relaxed to zero stress. Its lower part is held, and the cut bonds there are capped with H or OH. That potential chose which silanols to condense, and annealed the top, and r²SCAN+rVV10 then chose among several forms. This is one patch of 1.5 nm² of one glass, whose sites differ from each other and from other patches'. It has strained small rings, and hollows about 5 Å deep. The first exchange was kept to silanols with another Si's within 3.2 Å, so that a second is in reach. For this record DFT relaxed all but the 34 held atoms of the slab's 106 (AlSi₂₉CH₁₄O₆₀Cl), in a periodic cell of 12.05 by 12.04 Å at 91° (1.45 nm²) that is 25 Å high.", "dft": "Plane-wave PAW DFT in our DFT code, with a cutoff of 540 eV (around which the plane waves fade out), the Γ point alone, Gaussian smearing of 0.01 eV and a dipole correction. Each gas is one molecule in a box, at the same cutoff. Structures were converged on r²SCAN+rVV10's own forces, to 0.03 eV/Å unless a doubt says otherwise, by our optimiser, in which a learned potential only chooses the next point. Each energy is then a single point with a search for lower electronic states, magnetic ones included. The values in HSE06-D3(BJ), rev-vdW-DF2, RPBE and ωB97M-V are such single points on r²SCAN+rVV10's structures, and not those methods' own minima or saddles. RPBE has no dispersion term, so can put a state that dispersion binds, as it does a large adsorbed molecule, far too high.", "search": "Paths were searched with the potential PET-MAD (PET-MAD-S 1.6, learned from r²SCAN without spin), with D3(BJ) added. From 6 choices of reacting atoms it relaxed 218 poses with the bonds half made, tried to climb from 33 of them to saddles, and drove the bonds from 20 other starts, and found 51 paths, repeats included. The choices were of these sorts: at an OH bonded to one Al and one Si, with that group's own hydrogen; at an OH bonded to one Si, with that group's own hydrogen; at an OH bonded to one Al and one Si, with the proton of a neighbour, an OH bonded to one Si. A second learned potential made 157 further searches for saddles. The path that is given began as the second potential's proposal. 9 of the lowest paths were then tried in DFT. The record gives one that runs downhill from the gas if there is one, and otherwise the lowest, preferring those without side reactions. Each saddle has a negative curvature in DFT, and was followed down on both sides. A lower path, or another reaction altogether, may exist.", "clusters": "A value “on a cluster” is the slab's in ωB97M-V, plus the named method's less ωB97M-V's on CH8AlClO2Si, which is cut from each structure around the reacting atoms, with H on its 4 cut bonds. A gas is its own cluster. Those runs are our DFT code's, all-electron and scalar-relativistic, with the functionals in x2c-TZVPPall with added diffuse functions, and with no counterpoise correction. CCSD(T) is on restricted Hartree–Fock orbitals, with a frozen core and frozen natural orbitals, in x2c-TZVPPall, and MP2 adds the step to x2c-QZVPPall with diffuse functions, without extrapolating. Whatever the cluster leaves out, such as most of a molecule's binding by dispersion, stays the hybrid's. As a test of the cut, the change from r²SCAN+rVV10 to ωB97M-V in the barrier differs by 0.04 eV between cluster and slab, or 3% of that value.", "zero_point_terms": "They are harmonic, from the vibrations of 10 atoms at and around the reacting bonds, with all the others held. Each is for r²SCAN+rVV10's own states, and needn't suit a method whose value is between others.", "warnings": "The optimiser's points go through the program's interface for dynamics, which can warn of a trajectory's energy whenever the search jumps to an unrelated structure. A real change of electronic state at a given structure shows against its single point, and is then listed as a doubt."}, "known_errors": ["This sort of step missed our check against measurements. Against 4 measured apparent activation energies, of silanes with silica's OH and of water with Al–CH₃, with zero-point terms added, r²SCAN+rVV10 was off by 0.27 eV on average (31% of their mean size), and too low in 2. On the same structures the error was 0.26 eV (30%) in HSE06-D3(BJ), 0.28 eV (33%) in rev-vdW-DF2, 0.48 eV (56%) in RPBE. Of 5 differences over 0.3 eV between those cases, r²SCAN+rVV10 had the right sign in 3, and was off by 0.45 eV (55%) on average. One reference was measured in supercritical CO₂, and one is our slope through two measured rates. No barrier of a metal precursor, or on a nitride, was checked. As a rough test of energies, one molecule's ligand exchanges in r²SCAN+rVV10 released this share of a whole cycle's measured heat, which includes the film's condensation: 72% for Al₂O₃.", "In 97 random steps of this kind, searched with one potential, a second search with twice the tries found a path more than 0.1 eV lower, or one with no barrier, in 16, where barriers averaged 0.9 eV. Three slower ones hadn't ended, and neither search can find a mechanism that wasn't among its routes.", "On our structures, mostly of non-metals, VASP's single points repeated 133 of r²SCAN+rVV10's barriers to 0.008 eV on average (1% of their mean size), and 159 reaction energies to 0.012 eV (1%). A finer k-mesh moved such values by under 0.01 eV on average (under 1%), and by 0.17 eV at most.", "Energies are electronic ones, extrapolated to no smearing, with no zero-point, thermal or entropy terms and no spin–orbit coupling. They hold for this slab and coverage, and the slab's size wasn't varied for this case."], "reacting_bonds": {"site_and_mechanism": "at an OH bonded to one Al and one Si, with that group's own hydrogen", "bonds_to_form": ["H97–C102"], "bonds_to_break": ["O96–H97", "Al101–C102"]}, "outcome": "One saddle was found on the path.", "values": [{"quantity": "barrier", "definition": "The energy of the saddle less that of the surface before the step.", "eV": {"r²SCAN+rVV10": 1.31, "CCSD(T) on a cluster": 1.46, "HSE06-D3(BJ)": 1.37, "rev-vdW-DF2": 1.29, "RPBE": 1.29, "ωB97M-V": 1.45}, "agreement": "The slab's 4 methods with dispersion span 0.16 eV, or 12% of r²SCAN+rVV10's value.", "zero_point_term_to_add_eV": {"r²SCAN+rVV10": -0.1}}, {"quantity": "reverse barrier", "definition": "The energy of the saddle less that of the path's end.", "eV": {"r²SCAN+rVV10": 1.51, "CCSD(T) on a cluster": 1.7, "HSE06-D3(BJ)": 1.51, "rev-vdW-DF2": 1.46, "RPBE": 1.48, "ωB97M-V": 1.66}, "agreement": "The slab's 4 methods with dispersion span 0.20 eV, or 13% of r²SCAN+rVV10's value.", "zero_point_term_to_add_eV": {"r²SCAN+rVV10": -0.12}}, {"quantity": "reaction energy", "definition": "The energy of the products apart less that of the surface before the step. It's negative where the step releases energy. The surface after was relaxed from this path's end, and may not be in its lowest form.", "eV": {"r²SCAN+rVV10": 0.12, "CCSD(T) on a cluster": 0.01, "HSE06-D3(BJ)": 0.16, "rev-vdW-DF2": 0.07, "RPBE": -0.21, "ωB97M-V": 0.08}, "agreement": "The slab's 4 methods with dispersion agree on the sign, and span 0.09 eV, or 75% of r²SCAN+rVV10's value. RPBE, without dispersion, has the opposite sign to r²SCAN+rVV10.", "zero_point_term_to_add_eV": {"r²SCAN+rVV10": -0.04}}, {"quantity": "reaction energy to the lowest product found", "definition": "The same equation's energy, to the lowest product of a separate search over sites and conformers, which a learned potential proposed and DFT relaxed. No path to that product was calculated. This case's series take this value. Its route or site, before it relaxed: at an OH bonded to one Al and one Si, with the proton of a neighbour, an OH bonded to one Si. In it O94 is bonded to H97 and Si72; O96 is bonded to Si72 and Al101; H97 is bonded to O94; Al101 is bonded to O100, O96, O92 and Cl106.", "eV": {"r²SCAN+rVV10": -0.27, "HSE06-D3(BJ)": -0.14, "rev-vdW-DF2": -0.23, "RPBE": -0.3, "ωB97M-V": -0.31}, "agreement": "The slab's 4 methods with dispersion agree on the sign, and span 0.17 eV, or 63% of r²SCAN+rVV10's value. RPBE, without dispersion, has the same sign as r²SCAN+rVV10."}, {"quantity": "reaction energy before anything leaves", "definition": "The energy of the path's end less that of the surface before the step.", "eV": {"r²SCAN+rVV10": -0.2, "CCSD(T) on a cluster": -0.24, "HSE06-D3(BJ)": -0.14, "rev-vdW-DF2": -0.16, "RPBE": -0.19, "ωB97M-V": -0.21}, "agreement": "The slab's 4 methods with dispersion agree on the sign, and span 0.07 eV, or 35% of r²SCAN+rVV10's value. RPBE, without dispersion, has the same sign as r²SCAN+rVV10.", "zero_point_term_to_add_eV": {"r²SCAN+rVV10": 0.01}}, {"quantity": "desorption energy of what leaves", "definition": "The energy of the products apart less that of the path's end. It includes the surface's relaxation afterwards, and no barrier to it was searched for.", "eV": {"r²SCAN+rVV10": 0.32, "CCSD(T) on a cluster": 0.25, "HSE06-D3(BJ)": 0.3, "rev-vdW-DF2": 0.24, "RPBE": -0.02, "ωB97M-V": 0.3}, "agreement": "The slab's 4 methods with dispersion agree on the sign, and span 0.08 eV, or 25% of r²SCAN+rVV10's value.", "zero_point_term_to_add_eV": {"r²SCAN+rVV10": -0.05}}], "rate_constants": {"about": "log₁₀ of rates in s⁻¹ over one saddle at one site, by harmonic transition-state theory. Each takes its method's energies, and r²SCAN+rVV10's quantum vibrations of the atoms that the zero-point terms cover, with those under 50 cm⁻¹ raised to that. The spread is that of the methods with dispersion. It isn't the whole error, since tunnelling, other paths, anharmonic motion and the other atoms' entropy are left out. None is given where a barrier is too low for the theory, or from a molecule that the method binds by under 3kT. They haven't been checked against measurements, and aren't rates of growth or etching.", "tables": [{"of": "From the surface before the step over the saddle.", "rates": [{"celsius": 100, "log10_per_second": {"r²SCAN+rVV10": -3.6, "CCSD(T) on a cluster": -5.6, "HSE06-D3(BJ)": -4.4, "rev-vdW-DF2": -3.3, "RPBE": -3.3, "ωB97M-V": -5.5}, "spread_in_decades": 2.3}, {"celsius": 200, "log10_per_second": {"r²SCAN+rVV10": -0.1, "CCSD(T) on a cluster": -1.6, "HSE06-D3(BJ)": -0.7, "rev-vdW-DF2": 0.1, "RPBE": 0.1, "ωB97M-V": -1.6}, "spread_in_decades": 1.7}, {"celsius": 300, "log10_per_second": {"r²SCAN+rVV10": 2.2, "CCSD(T) on a cluster": 0.9, "HSE06-D3(BJ)": 1.7, "rev-vdW-DF2": 2.4, "RPBE": 2.4, "ωB97M-V": 1.0}, "spread_in_decades": 1.5}, {"celsius": 400, "log10_per_second": {"r²SCAN+rVV10": 3.8, "CCSD(T) on a cluster": 2.7, "HSE06-D3(BJ)": 3.4, "rev-vdW-DF2": 4.0, "RPBE": 4.0, "ωB97M-V": 2.8}, "spread_in_decades": 1.3}]}, {"of": "Backwards from the path's end over the saddle. The molecule can desorb instead, so this doesn't rank gases by how readily they react.", "rates": [{"celsius": 100, "log10_per_second": {"r²SCAN+rVV10": -6.8, "CCSD(T) on a cluster": -9.3, "HSE06-D3(BJ)": -6.8, "rev-vdW-DF2": -6.0, "RPBE": null, "ωB97M-V": -8.9}, "spread_in_decades": 3.3}, {"celsius": 200, "log10_per_second": {"r²SCAN+rVV10": -2.9, "CCSD(T) on a cluster": -4.8, "HSE06-D3(BJ)": -2.8, "rev-vdW-DF2": -2.2, "RPBE": null, "ωB97M-V": -4.5}, "spread_in_decades": 2.6}, {"celsius": 300, "log10_per_second": {"r²SCAN+rVV10": -0.3, "CCSD(T) on a cluster": -1.9, "HSE06-D3(BJ)": -0.2, "rev-vdW-DF2": 0.2, "RPBE": null, "ωB97M-V": -1.6}, "spread_in_decades": 2.1}, {"celsius": 400, "log10_per_second": {"r²SCAN+rVV10": 1.5, "CCSD(T) on a cluster": 0.2, "HSE06-D3(BJ)": 1.6, "rev-vdW-DF2": 2.0, "RPBE": null, "ωB97M-V": 0.4}, "spread_in_decades": 1.8}]}]}, "states": {"about": "All of these are r²SCAN+rVV10's, unless a key names another method. An atom's number is its place in the cell, and a bonded neighbour is any atom within about 1.3 times the sum of the covalent radii, which at a saddle can be a mere contact. Energies count from the surface before the step, with any arriving gas far away. An imaginary wavenumber is from DFT's curvature along a direction that the optimiser's model gave, so its size is a lower limit. Stiff vibrations are the harmonic ones above 1300 cm⁻¹, of the atoms around the reacting bonds alone. A slab's gap and edges are those of the whole thin slab at its k-points, surface states and underside included, so they aren't the material's own. Where a molecule has no bound empty level, its LUMO is a state of its box. The dipole is the whole cell's, and is positive where its positive end is on top.", "in_order": [{"state": "the surface before the step", "is": "a minimum", "energy_eV": 0.0, "lengths_Å": {"H97–C102": 3.73, "O96–H97": 1.01, "Al101–C102": 1.93}, "stiff_vibrations_per_cm": [1446, 1447, 2956, 3016, 3091, 3095], "bonded_neighbours_Å": {"O96": "H97 1.01, Si72 1.67, Al101 1.93", "H97": "O96 1.01", "Al101": "O100 1.73, O96 1.93, C102 1.93, Cl106 2.18", "C102": "H104 1.09, H103 1.09, H105 1.09, Al101 1.93"}, "bader_charges_e": {"O96": -1.57, "H97": 0.68, "Al101": 2.49, "C102": -0.76}, "gap_eV": {"r²SCAN+rVV10": 5.28, "HSE06-D3(BJ)": 6.16}, "band_edges_from_the_vacuum_eV": {"r²SCAN+rVV10": {"highest_filled": -7.4, "lowest_empty": -2.11}, "HSE06-D3(BJ)": {"highest_filled": -8.07, "lowest_empty": -1.9}}, "dipole_e_Å": -0.68}, {"state": "the path's start", "is": "a minimum", "energy_eV": 0.0, "lengths_Å": {"H97–C102": 3.71, "O96–H97": 1.01, "Al101–C102": 1.93}}, {"state": "the saddle", "is": "a saddle", "energy_eV": 1.31, "lengths_Å": {"H97–C102": 1.52, "O96–H97": 1.18, "Al101–C102": 2.04}, "angles_deg": {"O96–H97–C102": 152, "Al101–C102–H97": 58}, "imaginary_wavenumber_per_cm": 1081, "stiff_vibrations_per_cm": [1430, 1446, 1827, 2998, 3052, 3127], "bonded_neighbours_Å": {"O96": "H97 1.18, Si72 1.67, Al101 1.90", "H97": "O96 1.18, Al101 1.80", "Al101": "O100 1.70, O96 1.90, H97 1.80, C102 2.04, Cl106 2.10", "C102": "H104 1.09, H105 1.10, H103 1.10, Al101 2.04"}, "bader_charges_e": {"O96": -1.55, "H97": 0.49, "Al101": 2.52, "C102": -0.73}, "gap_eV": {"r²SCAN+rVV10": 6.22, "HSE06-D3(BJ)": 7.09}, "dipole_e_Å": -0.39}, {"state": "the path's end", "is": "a minimum", "energy_eV": -0.2, "lengths_Å": {"H97–C102": 1.09, "O96–H97": 2.7, "Al101–C102": 2.58}, "stiff_vibrations_per_cm": [1341, 1382, 1552, 1580, 2962, 3077, 3120, 3175], "bonded_neighbours_Å": {"O96": "Si72 1.63, Al101 1.71", "H97": "C102 1.09", "Al101": "O100 1.69, O96 1.71, Cl106 2.08", "C102": "H105 1.09, H104 1.09, H97 1.09, H103 1.10"}, "bader_charges_e": {"O96": -1.67, "H97": 0.0, "Al101": 2.54, "C102": -0.09}, "gap_eV": {"r²SCAN+rVV10": 6.32, "HSE06-D3(BJ)": 7.43}, "dipole_e_Å": -0.15}, {"state": "the surface after the step", "is": "a minimum", "bonded_neighbours_Å": {"O96": "Si72 1.63, Al101 1.70", "Al101": "O100 1.68, O96 1.70, Cl106 2.07"}, "bader_charges_e": {"O96": -1.67, "Al101": 2.53}, "gap_eV": {"r²SCAN+rVV10": 5.98, "HSE06-D3(BJ)": 7.12}, "band_edges_from_the_vacuum_eV": {"r²SCAN+rVV10": {"highest_filled": -8.37, "lowest_empty": -2.39}, "HSE06-D3(BJ)": {"highest_filled": -9.29, "lowest_empty": -2.18}}, "dipole_e_Å": -0.51}, {"state": "the leaving gas", "is": "a molecule of CH₄", "lengths_Å": {"H97–C102": 1.09}, "bonded_neighbours_Å": {"H97": "C102 1.09", "C102": "H103 1.09, H104 1.09, H105 1.09, H97 1.09"}, "bader_charges_e": {"H97": -0.01, "C102": 0.02}, "homo_lumo_gap_eV": {"r²SCAN+rVV10": 9.74, "HSE06-D3(BJ)": 10.18}}]}, "structures": {"about": "Positions in Å of the reacting groups and the atoms that hold them, with the vacuum along +z. The slab is periodic in its plane, so two bonded atoms may be printed a cell apart. The minima and saddles are r²SCAN+rVV10's.", "the path's start": "Si72 8.27 6.51 14.71; O96 8.46 5.17 15.68; H97 7.84 4.38 15.70; O100 11.20 5.38 15.91; Al101 9.87 5.10 16.99; C102 9.46 6.38 18.37; H103 10.23 6.41 19.14; H104 8.51 6.15 18.87; H105 9.36 7.39 17.97; Cl106 9.87 3.03 17.67", "the saddle": "Si72 8.26 6.61 14.72; O96 8.33 5.34 15.80; H97 8.31 5.81 16.89; O100 11.14 5.44 15.91; Al101 9.84 4.86 16.85; C102 8.96 6.07 18.24; H103 9.89 6.55 18.56; H104 8.60 5.44 19.06; H105 8.26 6.92 18.15; Cl106 10.17 2.97 17.71", "the path's end": "Si72 8.26 6.46 14.73; O96 8.42 5.13 15.65; H97 8.60 5.62 18.30; O100 11.21 5.40 15.86; Al101 9.82 4.73 16.56; C102 9.25 6.50 18.34; H103 10.27 6.35 17.96; H104 9.38 6.73 19.40; H105 8.77 7.32 17.81; Cl106 10.04 3.08 17.81"}, "run_times": ["search for the lowest product with the learned potential PET-MAD and D3(BJ), 2 runs (106 to 111 atoms): 320 to 860 s each on 16 vCPUs (AMD EPYC, Intel Xeon).", "first guesses at the step's saddles with the learned potential PET-MAD and D3(BJ), 2 runs (106 to 111 atoms): 582 to 815 s each on 16 vCPUs (AMD EPYC).", "relaxations with a learned potential, and not DFT, 2 runs (101 to 106 atoms): 7 to 60 s each on one shared H100.", "checks of the proposed structures with the learned potential PET-MAD and D3(BJ), 3 runs (106 to 111 atoms): 42 to 211 s each on 8 vCPUs (AMD EPYC, Intel Xeon).", "r²SCAN+rVV10 relaxation in our DFT code, with the learned potential PET-MAD choosing the steps, 11 runs (101 to 106 atoms): 48 to 103 s each on 16 vCPUs (AMD EPYC, Intel Xeon).", "r²SCAN+rVV10 single point in our DFT code, with a search for lower electronic states, 15 runs (101 to 106 atoms): 40 to 122 s each on 16 vCPUs (AMD EPYC, Intel Xeon).", "r²SCAN+rVV10 relaxation of a molecule in our DFT code, with the learned potential PET-MAD choosing the steps, 3 runs (5 to 10 atoms): 18 to 27 s each on 8 vCPUs (AMD EPYC).", "r²SCAN+rVV10 single point of a molecule in our DFT code, with a search for lower electronic states, 3 runs (5 to 10 atoms): 19 to 31 s each on 8 vCPUs (AMD EPYC).", "search for the step's paths with the learned potential PET-MAD and D3(BJ) (106 atoms): 4,850 s on 16 vCPUs (AMD EPYC).", "searches for saddles and their ends with a learned potential, and not DFT, 3 runs (106 atoms): 9 to 166 s each on one shared H100.", "turning groups about their bonds, with no energies: 3 s on 4 vCPUs (AMD EPYC).", "r²SCAN+rVV10 search for saddles and their ends in our DFT code, with the learned potential PET-MAD choosing the steps (106 atoms): 1,474 s on 16 vCPUs (AMD EPYC).", "rev-vdW-DF2 single point in our DFT code, with a search for lower electronic states, 2 runs (101 to 106 atoms): 44 to 58 s each on 16 vCPUs (AMD EPYC).", "RPBE single point in our DFT code, with a search for lower electronic states, 2 runs (101 to 106 atoms): 27 to 30 s each on 16 vCPUs (AMD EPYC).", "HSE06-D3(BJ) single point in our DFT code, with a search for lower electronic states, 2 runs (101 to 106 atoms): 12 to 17 s each on one H200.", "ωB97M-V single point in our DFT code, with a search for lower electronic states, 2 runs (101 to 106 atoms): 24 to 30 s each on one H200.", "rev-vdW-DF2 single point of a molecule in our DFT code, with a search for lower electronic states (5 atoms): 22 s on 8 vCPUs (AMD EPYC).", "RPBE single point of a molecule in our DFT code, with a search for lower electronic states (5 atoms): 12 s on 8 vCPUs (AMD EPYC).", "HSE06-D3(BJ) single point of a molecule in our DFT code, with a search for lower electronic states (5 atoms): 16 s on 8 vCPUs (AMD EPYC).", "ωB97M-V single point of a molecule in our DFT code, with a search for lower electronic states (5 atoms): 41 s on 8 vCPUs (AMD EPYC).", "rev-vdW-DF2 single points on 3 structures in our DFT code, with a search for lower electronic states (106 atoms): 149 s on 16 vCPUs (AMD EPYC).", "RPBE single points on 3 structures in our DFT code, with a search for lower electronic states (106 atoms): 103 s on 16 vCPUs (AMD EPYC).", "HSE06-D3(BJ) single points on 3 structures in our DFT code, with a search for lower electronic states (106 atoms): 37 s on one H200.", "ωB97M-V single points on 3 structures in our DFT code, with a search for lower electronic states (106 atoms): 68 s on one H200.", "r²SCAN+rVV10 force constants by finite differences in our DFT code, 4 runs (101 to 106 atoms): 223 to 704 s each on 16 vCPUs (AMD EPYC).", "r²SCAN+rVV10 force constants by finite differences in our DFT code (5 atoms): 75 s on 8 vCPUs (AMD EPYC).", "single points of a molecule or a capped cluster in HSE06-D3(BJ), ωB97M-V, r²SCAN+rVV10, in a triple-zeta basis, in our DFT code, 5 runs (5 to 14 atoms): 6 to 14 s each on 8 vCPUs (AMD EPYC).", "CCSD(T) of a molecule or a capped cluster in a triple-zeta basis, with MP2 in a quadruple-zeta one, in our DFT code, 3 runs (14 atoms): 35 to 46 s each on 16 vCPUs (AMD EPYC).", "CCSD(T) of a molecule or a capped cluster in a triple-zeta basis, with MP2 in a quadruple-zeta one, in our DFT code, 2 runs (5 to 9 atoms): 8 to 34 s each on 8 vCPUs (AMD EPYC)."]}